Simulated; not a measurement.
{"formula": "K3Mn2F7", "space_group": "I4/mmm", "property": "phonon spectrum", "method": {"name": "harmonic phonons by finite displacements in r²SCAN+U", "program": "Our DFT code for the forces and phonopy 4.13 for the interpolation, with our own scripts for the force constants and sums", "known_error": "In our tests of r²SCAN, 11 of 136 crystals with a measured structure had an imaginary mode, and in 7 crystals whose lowest mode was at 20i to 73i cm⁻¹, VASP's lay within 9 cm⁻¹ of it."}, "notes": ["The force constants are from frozen waves at 5 distinct wavevectors, on a superlattice that is at least 8 Å across.", "Its magnetic state has less symmetry than its space group, as has any distortion that comes with it, which can split modes, and where it makes two kinds of one named point, the softer is listed.", "The LO–TO splitting is from Born charges and ε∞ found by perturbation theory in our DFT code with PBEsol+U, on the crystal as relaxed in PBEsol+U, with a U of 3.9 eV on Mn, so the longitudinal modes and the highest frequency are less sure than the rest.", "The optical frequencies at Γ are without the shift of the longitudinal modes.", "The zone's boundary is listed only where a wave doubles the cell.", "The dispersion's lines are in the reciprocal axes of the conventional cell, and run from Γ up to the wave that doubles the primitive cell. A point with * is interpolated, which is least sure for the lowest branches, and can make a real mode imaginary. At ζ = 0 the longitudinal modes have their shift for that direction. On a superlattice under 10 Å across, a low mode with * can be off by half or more, as one was in our test of HfVGe. The moments make some equivalent directions unlike. Each line is only one of those, and its indices don't say which.", "A negative frequency is an imaginary one.", "Wavevectors q are in the reciprocal axes of the conventional cell.", "The remaining notes are on the crystal's structure and ground state.", "In our tests on five chlorides and bromides, the gap in r²SCAN with a U was up to 1.5 eV too narrow. We have tested no fluoride, whose gap may be several eV too narrow.", "r²SCAN+U can choose the wrong magnetic order, or give one to a crystal that really has none."], "caution": "Some of these results are doubtful; see the notes after them.", "structure": {"cell": {"a": 4.189, "c": 21.516}, "sites": [["K", "2a", 0, 0, 0], ["K", "4e", 0, 0, 0.1849], ["Mn", "4e", 0, 0, 0.4017], ["F", "2b", 0, 0, 0.5], ["F", "4e", 0, 0, 0.3046], ["F", "8g", 0, 0.5, 0.0962]], "relaxed_in": "r²SCAN+U (U = 1.7 eV on Mn)", "starting_structure": "a calculated one from the Materials Project"}, "values": {"has_imaginary_modes": true, "most_imaginary_frequency_cm-1": -36, "most_imaginary_at": "q = (1/2, 1/2, 0)", "highest_frequency_cm-1": 510, "optical_frequencies_at_gamma_cm-1": [58, 58, 78, 78, 88, 88, 92, 92, 116, 116, 127, 127, 128, 133, 133, 135, 140, 143, 152, 173, 173, 173, 182, 182, 218, 268, 363, 403, 424, 424, 425, 425, 431], "highest_longitudinal_frequency_at_gamma_cm-1": 492, "frequencies_at_zone_boundary_cm-1": {"q = (1/2, 1/2, 0)": [-36, 6, 20, 25, 47, 63, 85, 89, 99, 101, 105, 108, 121, 130, 133, 135, 156, 163, 178, 189, 203, 208, 213, 223, 231, 270, 272, 281, 282, 311, 337, 338, 342, 375, 496, 510], "q = (0, 0, 1)": [31, 31, 44, 44, 75, 82, 82, 85, 85, 92, 92, 93, 117, 117, 127, 127, 134, 134, 135, 140, 140, 168, 172, 172, 183, 183, 193, 254, 269, 383, 424, 424, 425, 425, 434, 468], "q = (1/2, 0, 1/2)": [31, 71, 80, 81, 83, 84, 85, 89, 97, 100, 114, 121, 127, 129, 131, 146, 146, 149, 150, 154, 156, 165, 175, 196, 202, 226, 232, 290, 304, 322, 350, 378, 422, 423, 459, 476]}, "dispersion_cm-1": {"(ζ, 0, 0)": {"ζ = 0": [0, 0, 0, 58, 58, 78, 80, 88, 92, 92, 111, 116, 127, 127, 128, 128, 133, 135, 140, 142, 143, 152, 173, 173, 173, 182, 218, 246, 268, 363, 403, 424, 424, 425, 431, 492], "ζ = 1/2*": [32, 71, 75, 81, 81, 85, 89, 93, 94, 101, 115, 119, 124, 127, 137, 144, 146, 149, 150, 155, 156, 165, 179, 189, 206, 226, 232, 289, 307, 320, 350, 378, 422, 423, 459, 476], "ζ = 1": [31, 31, 44, 44, 75, 82, 82, 85, 85, 92, 92, 93, 117, 117, 127, 127, 134, 134, 135, 140, 140, 168, 172, 172, 183, 183, 193, 254, 269, 383, 424, 424, 425, 425, 434, 468]}, "(ζ, ζ, 0)": {"ζ = 0": [0, 0, 0, 58, 58, 78, 80, 88, 92, 92, 111, 116, 127, 127, 128, 128, 133, 135, 140, 142, 143, 152, 173, 173, 173, 182, 218, 246, 268, 363, 403, 424, 424, 425, 431, 492], "ζ = 1/4*": [56, 62, 69, 71, 77, 91, 92, 93, 96, 98, 101, 104, 108, 109, 116, 132, 156, 163, 165, 172, 177, 181, 186, 200, 212, 225, 240, 241, 269, 330, 366, 379, 389, 389, 495, 498], "ζ = 1/2": [-36, 6, 20, 25, 47, 63, 85, 89, 99, 101, 105, 108, 121, 130, 133, 135, 156, 163, 178, 189, 203, 208, 213, 223, 231, 270, 272, 281, 282, 311, 337, 338, 342, 375, 496, 510]}, "(0, 0, ζ)": {"ζ = 0": [0, 0, 0, 58, 58, 78, 78, 88, 88, 92, 92, 116, 116, 127, 127, 133, 133, 135, 138, 140, 143, 173, 173, 173, 174, 182, 182, 248, 268, 403, 412, 424, 424, 425, 425, 471], "ζ = 1/2*": [19, 19, 42, 52, 52, 80, 80, 87, 87, 92, 92, 117, 117, 120, 127, 127, 133, 133, 135, 140, 143, 167, 172, 172, 182, 182, 188, 251, 268, 390, 424, 424, 425, 425, 426, 470], "ζ = 1": [31, 31, 44, 44, 75, 82, 82, 85, 85, 92, 92, 93, 117, 117, 127, 127, 134, 134, 135, 140, 140, 168, 172, 172, 183, 183, 193, 254, 269, 383, 424, 424, 425, 425, 434, 468]}}, "density_of_states": {"bin_width_cm-1": 40, "percent_of_modes": [2, 11, 25, 16, 12, 8, 5, 3, 4, 6, 3, 1, 4], "percent_imaginary": 0.4}, "mean_frequency_cm-1": null, "zero_point_energy_meV_per_atom": null, "vibrational_entropy_J_per_K_mol_atoms": null, "isochoric_heat_capacity_J_per_K_mol_atoms": null}, "ground_state": {"method": "r²SCAN+U", "program": "our DFT code", "energy_above_hull_meV_per_atom": 0, "magnetic_order": "antiferromagnetic"}, "notes_on_the_results": {"notes": ["There are imaginary modes at 2 of the 5 wavevectors that were calculated. The lowest calculated mode is 36i cm⁻¹ at q = (1/2, 1/2, 0). It has 91% of its kinetic energy on F. F moves furthest. So the crystal would distort at 0 K, unless zero-point motion prevents it. Heat can make such a structure stable, which harmonic phonons can't show.", "The sums over the modes don't count as values, since they need every mode to be real. With every imaginary mode, which is 0.4% of all, taken as a real one of the same size, the sums over the zone give a mean frequency of 191 cm⁻¹, a zero-point energy of 35.5 meV per atom, and at 298 K an entropy of 33.2 and a heat capacity of 22.8 J/(K·mol of atoms).", "The forces are those of its calculated antiferromagnetic order at 0 K."]}, "run_times": {"this_property": ["Our DFT code, r²SCAN+U single point (24 atoms, 36 k-points, spin-polarised): 28 s on 4 vCPUs (AMD EPYC).", "Our DFT code, r²SCAN+U single point, 53 runs (spin-polarised): from 12 s (24 atoms, 36 k-points) to 36 s (48 atoms, 18 k-points) on 16 vCPUs, summing to 21 min.", "Our DFT code, PBEsol+U single point (24 atoms, 32 k-points, spin-polarised): 13 s on 4 vCPUs (AMD EPYC).", "Our DFT code, PBEsol+U single point (24 atoms, 100 k-points, spin-polarised): 14 s on 16 vCPUs (AMD EPYC).", "Our DFT code, PBEsol+U relaxation (24 atoms, 32 k-points, spin-polarised, 5 steps): 15 s on 16 vCPUs (AMD EPYC).", "Our DFT code, PBEsol+U single point with band energies, 2 runs (24 atoms, 100 k-points, spin-polarised): 15 s (bands at 25 k-points) and 29 s (bands at 75 k-points) on 16 vCPUs (AMD EPYC).", "Our DFT code, PBEsol+U DFPT permittivity and Born charges with their ground state (24 atoms, 36 k-points, spin-polarised): 3.0 min on 16 vCPUs (AMD EPYC).", "phonopy, phonon spectrum and thermal properties from given force constants (12 atoms): 4 s on 4 vCPUs (AMD EPYC).", "phonopy, phonon density of states from given force constants (12 atoms): 2 s on 4 vCPUs (AMD EPYC).", "phonopy, phonon dispersion from given force constants (12 atoms): 2 s on 4 vCPUs (AMD EPYC).", "Together these used 6.8 vCPU-hours."]}}